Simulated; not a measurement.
{"formula": "V4O7", "space_group": "P-1", "property": "relaxed structure and ground state", "method": {"name": "r²SCAN", "program": "dft", "in_general": "The crystal is relaxed with density functional theory in a plane-wave PAW code, using r²SCAN, a meta-GGA functional, with spin. DFT starts from a learned potential's guess (PET-MAD or PET-OMat) where that lies near the starting structure, and from the starting structure too where the guess goes far. A few collinear magnetic orders are tried wherever a moment survives, and the relaxation keeps the starting symmetry unless such an order lowers it. All this is at 0 K, for perfectly ordered crystals, without zero-point energy, spin–orbit coupling, a Hubbard U or long-range dispersion forces.", "caveats": ["The ground state's runs didn't search the filling of the open d or f shell, so a state of lower energy, perhaps with a gap, may have been missed."]}, "structure": {"cell": {"a": 5.543, "b": 6.769, "c": 6.972, "alpha": 64.39, "beta": 70.29, "gamma": 75.18}, "sites": [["V", "2i", 0.191, 0.0973, 0.2554], ["V", "2i", 0.1852, 0.0934, 0.7586], ["V", "2i", 0.2816, 0.6263, 0.5871], ["V", "2i", 0.2856, 0.6232, 0.0848], ["O", "2i", 0.0247, 0.1719, 0.0203], ["O", "2i", 0.083, 0.3872, 0.2572], ["O", "2i", 0.1736, 0.776, 0.2975], ["O", "2i", 0.204, 0.9459, 0.5649], ["O", "2i", 0.3534, 0.3322, 0.5921], ["O", "2i", 0.402, 0.5329, 0.8384], ["O", "2i", 0.4748, 0.8958, 0.8619]], "relaxed_in": "r²SCAN", "starting_structure": "a measured one from the Crystallography Open Database", "before_relaxation": {"space_group": "P-1", "cell": {"a": 5.514, "b": 6.797, "c": 7.004, "alpha": 63.97, "beta": 70.7, "gamma": 75.46}, "sites": [["V", "2i", 0.1816, 0.0997, 0.2593], ["V", "2i", 0.1856, 0.104, 0.7573], ["V", "2i", 0.2655, 0.6385, 0.5852], ["V", "2i", 0.296, 0.6242, 0.0789], ["O", "2i", 0.0247, 0.1714, 0.0194], ["O", "2i", 0.092, 0.4056, 0.254], ["O", "2i", 0.1695, 0.7746, 0.2974], ["O", "2i", 0.2045, 0.95, 0.5675], ["O", "2i", 0.3571, 0.328, 0.5918], ["O", "2i", 0.3945, 0.5276, 0.8405], ["O", "2i", 0.4582, 0.8896, 0.8714]]}}, "values": {"volume_Å3_per_atom": 10.01, "density_g_per_cm3": 4.76, "formation_energy_eV_per_atom": -2.674, "cohesive_energy_eV_per_atom": 6.18, "band_gap_eV": 0.0, "magnetic_order": "ferromagnetic", "net_spin_moment_μB_per_formula_unit": 6.0, "largest_atomic_spin_moment_μB": 1.29}, "measured": ["Measured at an unlisted temperature: a = 5.514 Å, b = 6.797 Å, c = 7.004 Å, α = 63.97°, β = 70.70° and γ = 75.46° (Marezio et al., Journal of Solid State Chemistry 6, 419, 1973; COD 1528718). The relaxed volume is 0.3% smaller. In the measured cell, the relaxed fractional coordinates put every atom within 0.14 Å of its measured place."], "notes_on_the_results": {"notes": ["Relaxed V₄O₇: space group P-1, 22 atoms in the primitive cell, 10.01 Å³ per atom, 4.76 g/cm³", "Neighbours: V1, V2, V3 and V4 have 6 O at 1.76 to 2.15 Å [VO₆ octahedron, uneven bonds, angles 76 to 109°]. O1 and O4 have 4 V at 1.96 to 2.15 Å. O2, O5, O6 and O7 have 3 V at 1.76 to 2.08 Å. O3 has 4 V (1 at 2.01, 2 at 2.05 and 1 at 2.09 Å). The shortest V–V distance is 2.76 Å.", "Formation energy: −2.674 eV per atom, from bcc V (space group Im-3m) and O₂ molecules.", "Magnetism: ferromagnetic, with a net moment of 6.00 μB per formula unit (μ₀M = 0.635 T). The moments within atomic spheres, whose radii are about 0.4 of each atom's shortest bond and so grow with it, are V1 0.99, V2 1.18, V3 1.29, V4 1.26, O2 −0.08, O5 −0.10, O6 −0.10, O7 −0.09 μB.", "This is the lowest state found from 46 collinear starts. On the structure relaxed from parallel spins, rougher runs with fewer k-points give the states these energies in meV per V, by the share of pairs that are opposed: parallel, 0; none of V4–V4 at 2.76 Å, none of V1–V2 at 2.77 Å, all of V3–V3 at 2.82 Å, none of V1–V3 at 2.98 Å, none of V1–V2 at 3.35 Å, none of V2–V3 at 3.40 Å and none of V3–V4 at 3.48 Å, +34; none of V4–V4 at 2.76 Å, all of V1–V2 at 2.77 Å, none of V3–V3 at 2.82 Å, none of V1–V3 at 2.98 Å, all of V1–V2 at 3.35 Å, none of V2–V3 at 3.40 Å and none of V3–V4 at 3.48 Å, +35; all of V4–V4 at 2.76 Å, none of V1–V2 at 2.77 Å, none of V3–V3 at 2.82 Å, none of V1–V3 at 2.98 Å, none of V1–V2 at 3.35 Å, none of V2–V3 at 3.40 Å and half of V3–V4 at 3.48 Å, +50. With each relaxed and with the full k-points, the best other state of short period lies 28 meV per V higher. An order that turns over less often, as with two layers up and two down, or unevenly, as with one spin in four, lies closer to parallel spins, at +21 meV per V with the full k-points, but isn't counted as the best other state. The list leaves out further states, from +39 up.", "Band gap (r²SCAN): none, so it is a metal. The density of states at the Fermi level, averaged over about 0.1 eV, is 0.34 per eV per atom. Its spin polarisation is 100%, in favour of the majority spin. It is a half-metal: the minority spin has a gap of 3.60 eV, with the Fermi level 2.78 eV above the gap's lower edge."]}, "run_times": {"this_calculation": ["The learned potential PET-OMat, first guess at the structure, which DFT may not use (22 atoms): 8 s on 4 vCPUs (Intel Xeon).", "r²SCAN single point, 55 runs: from 7 s (22 atoms, 100 k-points, light settings) to 3.6 min (44 atoms, 240 k-points, spin-polarised) on 16 vCPUs, summing to 46 min.", "r²SCAN relaxation, 7 runs (spin-polarised): from 7.0 min (22 atoms, 175 k-points, 10 steps) to 29 min (44 atoms, 105 k-points, 13 steps) on 16 vCPUs, summing to 1.8 h.", "r²SCAN single point with band energies, 3 runs (22 atoms, 480 k-points, spin-polarised): from 1.7 min (bands at 267 k-points) to 2.2 min (bands at 268 k-points) on 16 vCPUs (AMD EPYC), summing to 5.6 min.", "Together these used 42 vCPU-hours."]}}